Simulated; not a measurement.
{"formula": "YNbB4", "space_group": "P6/mmm", "property": "optical response and colour of a metal", "method": {"name": "r²SCAN", "program": "dft", "known_error": "In our tests on 21 metals, its reflectance near 633 nm missed the measured one by 4 percentage points in the median, but by 19 to 28 in copper, TiN and AuAl₂, and in an earlier test by 38 in VN."}, "notes": ["The spectrum is that of independent particles, without local fields or spin–orbit coupling. The free electrons' damping isn't calculated, but taken as 0.1 eV. The transitions between bands are smeared by 0.1 eV, and their lifetimes, which would smooth peaks and dips, are left out.", "A reflectance is a flat surface's at normal incidence, and the colour is that of its mirror reflection in daylight. They and ε are means over polarisations. The film is free-standing and has that mean ε, and the sunlight is AM1.5G. The sphere is far smaller than the wavelength, and a value for a range is a mean over photon energy.", "The lowest plasmon is taken as the first energy at which ε₁ rises through zero with an ε₂ under 2, or under 5 if that zero is sharp. The strongest peak of energy loss can lie far higher. Over 8 eV ε₁ often grazes zero, so the plasmon can be many eV wide, and another zero could have counted. Its energy hasn't been tested against measurement."], "values": {"unscreened_plasma_energy_of_free_electrons_eV": 4.5, "least_unscreened_plasma_energy_over_polarisations_eV": 3.47, "polarisation_of_plasmon_and_onset": "across c", "lowest_plasmon_eV": 20.33, "interband_onset_eV": null, "reflectance_percent": {"450 nm": 49, "550 nm": 51, "633 nm": 54, "650 nm": 54}, "permittivity_at_633_nm": {"ε1": 2.3, "ε2": 22}, "interband_ε2": {"0.5 eV": 22, "0.75 eV": 29, "1 eV": 32, "1.25 eV": 27, "1.5 eV": 25, "2 eV": 22, "3 eV": 15, "5 eV": 10}, "colour_CIELAB": {"L*": 77, "a*": 1, "b*": 3, "C*": 3}, "sunlight_absorbed_by_an_opaque_piece_percent": 45, "daylight_through_a_10_nm_film_percent": 23, "width_of_hyperbolic_range_eV": 0.0, "absorption_of_a_small_sphere_in_water_um2_per_um3": {"400 to 700 nm": 14, "700 to 1350 nm": 4.9}, "mean_interband_ε2_from_800_to_2500_nm": 28}, "structure": {"cell": {"a": 3.149, "c": 7.277}, "sites": [["Y", "1a", 0, 0, 0], ["Nb", "1b", 0, 0, 0.5], ["B", "4h", "1/3", "2/3", 0.2716]], "relaxed_in": "r²SCAN", "starting_structure": "a calculated one, made by putting other elements into a structure from the Materials Project or the Crystallography Open Database and relaxing it with the learned potential PET-OMat"}, "ground_state": {"method": "r²SCAN", "program": "dft", "energy_above_hull_meV_per_atom": 0, "magnetic_order": "none"}, "notes_on_the_results": {"notes": ["The free electrons' plasma energy is 4.50 eV (4.9 across c and 3.5 along c). The plasmon is given for light polarised across c, where the crystal conducts best. That polarisation's ε₁ first rises through zero at 1.12 eV, but with an ε₂ of 30 that is too damped to count as a plasmon. The lowest zero that is sharp, or has little loss, is the plasmon at 20.33 eV.", "Up to 8 eV, the mean ε₂ of the transitions between bands has a local peak of 32 at 1.0 eV. For light polarised across c, the ε₂ of the transitions between bands is already over 1 at 0.3 eV, the lowest energy that is looked at, so no onset is given. A clear window, in which it stays under 1 just above the plasmon, is looked for only where the plasmon lies under 5 eV.", "The absorption of a small sphere of it in water has no strong, clear peak between 0.5 and 5 eV, but rises to 47 μm² per μm³ by 5 eV. The sphere's plasmon needs ε₁ near −3.5 and a small ε₂.", "From 4.52 eV to 5.77 eV, ε₁ is negative for one polarisation and positive for another, and that is the widest of several such stretches. But to count as hyperbolic it has to be larger in size than ε₂ in both, and no such range is 0.05 eV wide. Within that stretch it comes nearest at 5.12 eV, where ε is −1.9 + 9.0i across c and 2.3 + 9.9i along c."]}, "run_times": {"this_property": ["r²SCAN single point with independent-particle optics (6 atoms, 1,176 k-points, 32 empty bands): 8.0 min on 4 vCPUs (AMD EPYC)."]}}